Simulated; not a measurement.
{"formula": "CaLu2O4", "space_group": "Cmcm", "property": "lattice thermal conductivity", "of": {"temperature_K": 600}, "method": {"name": "the phonons' Boltzmann equation with three-phonon, four-phonon and isotope scattering, and wave-like tunnelling between branches, on forces from r²SCAN", "program": "The DFT code, phono3py 4.13 and FourPhonon 1.3, with our own scripts for the force constants", "known_error": "In our test of r²SCAN near 300 K on 7 crystals with such strongly damped phonons, it was typically a factor of 1.4 from the measured value, and mostly too low."}, "notes": ["The crystal is taken as perfectly ordered, and any mixing of its elements on one kind of site, as in a solid solution, would usually lower the conductivity, and greatly if their masses differ widely.", "The conductivity is a mean over directions, for the perfect lattice as it is at 0 K, whether or not that survives to this temperature.", "The force constants were fitted to the forces in 100 randomly displaced supercells, with Born charges found by perturbation theory with r²SCAN.", "The strongest bonds set the cubic forces' share, which says little of a loosely held atom.", "The carriers' medians are weighted by the heat that each mode carries, and that of the free path needn't be the product of the other two. These medians follow whichever modes still carry the heat, so more scattering can raise them.", "Branches are counted from the lowest at each wavevector.", "The phonons' mesh has 650 wavevectors, and a listed mode's share of the heat is that of all its equivalent wavevectors together. The modes nearest Γ also stand for the longer waves that the mesh misses, so their shares, and those of the lowest frequencies, depend on the mesh. The four-phonon rates are sampled at random, so the lifetime and share of a mode that is scattered mostly that way can be far off.", "Tunnelling between branches is in the conductivity, and is left out of the shares of the heat and of the medians.", "Wavevectors q are in the reciprocal axes of the conventional cell.", "The remaining notes are on the crystal's structure and ground state.", "The gap in r²SCAN is typically 20 to 30% too narrow, by our tests."], "caution": "Some of these results are doubtful; see the notes after them.", "values": {"conductivity_W_per_m_K": 3.4, "conductivity_by_axis_W_per_m_K": {"a": 4.7, "b": 2.7, "c": 2.6}, "isotopically_pure_conductivity_W_per_m_K": 3.4, "conductivity_in_100_nm_grains_W_per_m_K": 2.9, "conductivity_by_axis_within_one_100_nm_grain_W_per_m_K": {"a": 4.3, "b": 2.1, "c": 2.2}, "frequency_below_which_heat_is_carried_in_100_nm_grains_cm-1": {"50%": 88, "90%": 253}, "percent_of_heat_by_the_lowest_three_branches_in_100_nm_grains": 40, "lattice_thermal_diffusivity_mm2_per_s": 1.1, "isochoric_heat_capacity_MJ_per_m3_K": 2.95, "heat_carriers": {"median_free_path_nm": 9.4, "median_speed_km_per_s": 2.6, "median_lifetime_ps": 3.4, "percent_of_heat_capacity_that_carries_half_the_heat": 1.7}, "frequency_below_which_heat_is_carried_cm-1": {"50%": 71, "90%": 227}, "percent_of_heat_by_frequency_cm-1": {"0 to 50": 32, "50 to 100": 33, "100 to 150": 15, "150 to 200": 6, "200 to 250": 4, "250 to 300": 2, "300 to 350": 2, "over 350": 5}, "percent_of_heat_by_branch": {"1": 12, "2": 21, "3": 14, "4": 9, "5": 7, "6": 2, "7 to 42": 34}, "modes_that_carry_the_most_heat": [{"branch": 3, "at": "q = (0, 1/5, 0)", "equivalent_wavevectors": 2, "frequency_cm-1": 36, "speed_km_per_s": 5.7, "lifetime_ps": 20, "percent_of_heat": 2.5}, {"branch": 2, "at": "q = (1/13, 1/5, 1/5)", "equivalent_wavevectors": 8, "frequency_cm-1": 43, "speed_km_per_s": 3.4, "lifetime_ps": 14, "percent_of_heat": 2.4}, {"branch": 2, "at": "q = (1/13, 1/5, 0)", "equivalent_wavevectors": 4, "frequency_cm-1": 36, "speed_km_per_s": 3.6, "lifetime_ps": 20, "percent_of_heat": 2.2}, {"branch": 2, "at": "q = (0, 1/5, 1/5)", "equivalent_wavevectors": 4, "frequency_cm-1": 25, "speed_km_per_s": 2.7, "lifetime_ps": 39, "percent_of_heat": 2.1}, {"branch": 3, "at": "q = (0, 0, 1/5)", "equivalent_wavevectors": 2, "frequency_cm-1": 33, "speed_km_per_s": 5.1, "lifetime_ps": 20, "percent_of_heat": 2.0}, {"branch": 2, "at": "q = (1/13, 0, 1/5)", "equivalent_wavevectors": 4, "frequency_cm-1": 32, "speed_km_per_s": 3.7, "lifetime_ps": 17, "percent_of_heat": 2.0}, {"branch": 4, "at": "q = (0, 1/5, 1/5)", "equivalent_wavevectors": 4, "frequency_cm-1": 49, "speed_km_per_s": 5.2, "lifetime_ps": 10, "percent_of_heat": 2.0}, {"branch": 2, "at": "q = (0, 1/5, 0)", "equivalent_wavevectors": 2, "frequency_cm-1": 21, "speed_km_per_s": 3.3, "lifetime_ps": 36, "percent_of_heat": 1.5}], "heat_capacity_weighted_anharmonic_linewidth_percent_of_frequency": 5.0, "cubic_forces_at_classical_thermal_displacements_percent_of_harmonic": 21, "four_phonon_percent_of_heat_carrying_phonons_scattering": 18, "tunnelling_percent_of_conductivity": 16}, "structure": {"cell": {"a": 3.231, "b": 10.742, "c": 10.746}, "sites": [["Ca", "4c", 0, 0.1129, 0.25], ["Lu", "8f", 0, 0.3675, 0.074], ["O", "4a", 0, 0, 0], ["O", "4c", 0, 0.4622, 0.25], ["O", "8f", 0, 0.267, 0.6127]], "relaxed_in": "r²SCAN", "starting_structure": "a guess, made by putting other elements into a known structure and scaling its cell"}, "ground_state": {"method": "r²SCAN", "program": "dft", "energy_above_hull_meV_per_atom": 44, "magnetic_order": "none"}, "notes_on_the_results": {"notes": ["The conductivity would be 22% higher without four-phonon scattering, and 1% lower in the relaxation-time approximation.", "Our own correction for the longest sound waves, which phono3py's mesh samples poorly, gives 8% of the conductivity.", "The grains' walls are taken to scatter every phonon. The conductivity in grains includes 0.53 W/(m K) of tunnelling, which was calculated again with the walls' scattering added to the modes' widths. The values by axis within one grain include tunnelling.", "Tunnelling isn't calculated again for the mean values without four-phonon scattering and with one isotope of each element, but is held at 0.53 W/(m K).", "By the fitted force constants, the lowest optical mode at Γ is 36 cm⁻¹, moving the atoms mostly along a, with 91% of its kinetic energy on Lu; and the lowest mode of the waves that double the cell, at q = (0, 0, 1/2), is 26 cm⁻¹, moving the atoms mostly along a, with 84% of its kinetic energy on Lu and 12% on O. Under 40 cm⁻¹ the fit can be off by tens of cm⁻¹, and can hide a weak instability. A mode can be low because its atoms are heavy, so these shares needn't show which atom is held most loosely.", "At 600 K its phonons are strongly damped. Heat then also shifts their frequencies, which is left out, and can change the value by a third or more.", "A separate calculation of its harmonic spectrum, by frozen waves, found no imaginary mode at its own wavevectors.", "The remaining notes are on the crystal's structure and ground state.", "Another structure of this formula, a measured one (COD 2002246) in space group Pnma, lies 12 meV per atom below the crystal."]}, "run_times": {"this_property": ["Drawing of randomly displaced supercells: 2 s on 4 vCPUs (AMD EPYC).", "r²SCAN single point, 30 runs: from 12 s (42 atoms, 2×2×2 k-mesh) to 39 s (56 atoms, 6 k-points) on 4 vCPUs (AMD EPYC), summing to 10 min.", "r²SCAN single point, 74 runs: from 9 s (42 atoms, 12 k-points) to 25 s (70 atoms, 12 k-points) on 16 vCPUs (AMD EPYC), summing to 16 min.", "r²SCAN DFPT permittivity and Born charges with their ground state (14 atoms, 80 k-points, further k-points of its own for the field's response): 11 s on 16 vCPUs (AMD EPYC).", "phono3py and FourPhonon, phonon Boltzmann transport with three-phonon scattering and randomly sampled four-phonon processes, after a fit of force constants to given forces (14 atoms, 650 three-phonon q-points): 4.6 min on 16 vCPUs (AMD EPYC).", "Together these used 6.3 vCPU-hours."]}}